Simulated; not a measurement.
{"formula": "BaPt(PO4)2", "space_group": "C2/m", "property": "electronic permittivity and Born charges", "method": {"name": "HSE06 perturbation theory, with the ions held, on the structure from r²SCAN", "program": "dft", "known_error": "In our tests of HSE06 on 19 crystals without moments, the electronic permittivity was typically 2% from the measured one, and at worst 35% too low."}, "notes": ["The indices and the reflectance, at normal incidence, hold well below the gap and above the vibrations, and the polarisability is by Clausius and Mossotti's relation. A single permittivity is a mean over directions, and the single index and the reflectance follow from the mean electronic permittivity. The principal indices are listed lowest first, and the birefringence is their spread.", "Tensors have x along a and y in the plane of a and b, and a Born tensor is that of the atom at its site's listed position, with a row for each direction of the field. An element's sites are numbered in the structure's order.", "The structure's stability wasn't tested in HSE06.", "The values leave out spin–orbit coupling.", "The remaining notes are on the crystal's structure and ground state.", "In our tests on compounds of Rh, Ir, Pd, Pt or Au with oxygen or a halogen, the gap in r²SCAN was typically 30 to 50% narrower than HSE06's, which may itself be too wide."], "values": {"electronic_permittivity": 3.32, "refractive_index": 1.82, "principal_refractive_indices": [1.773, 1.835, 1.86], "birefringence": 0.087, "reflectance_below_the_gap": 0.085, "electronic_polarisability_Å3_per_formula_unit": 16.9, "electronic_permittivity_tensor": [[3.28, 0, -0.11], [0, 3.46, 0], [-0.11, 0, 3.22]], "born_charges_e": [{"site": "Ba", "mean": 2.85, "tensor": [[2.43, 0, -0.13], [0, 2.39, 0], [-0.37, 0, 3.73]]}, {"site": "Pt", "mean": 3.31, "tensor": [[3.67, 0, -0.12], [0, 3.6, 0], [0.17, 0, 2.66]]}, {"site": "P", "mean": 4.09, "tensor": [[4.06, 0, 1.29], [0, 5.0, 0], [-0.76, 0, 3.21]]}, {"site": "O1", "mean": -1.62, "tensor": [[-2.73, 0, -1.64], [0, -0.86, 0], [-0.57, 0, -1.27]]}, {"site": "O2", "mean": -1.86, "tensor": [[-1.72, 0, 0.28], [0, -1.59, 0], [0.69, 0, -2.27]]}, {"site": "O3", "mean": -1.85, "tensor": [[-1.34, -0.93, 0.1], [-1.01, -2.77, 0.54], [0.37, 0.59, -1.43]]}]}, "structure": {"cell": {"a": 8, "b": 5.206, "c": 7.832, "beta": 95.35}, "sites": [["Ba", "2a", 0, 0, 0], ["Pt", "2c", 0, 0, 0.5], ["P", "4i", 0.3742, 0, 0.6984], ["O", "4i", 0.2476, 0, 0.5405], ["O", "4i", 0.3147, 0, 0.8761], ["O", "8j", 0.0109, 0.2572, 0.311]], "relaxed_in": "r²SCAN", "starting_structure": "a calculated one, made by putting other elements into a structure from the Materials Project or the Crystallography Open Database and relaxing it with the learned potential PET-OMat"}, "ground_state": {"method": "r²SCAN", "program": "dft", "energy_above_hull_meV_per_atom": 0, "magnetic_order": "none"}, "run_times": {"this_property": ["HSE06 single point (12 atoms, 30 k-points): 11 s on 16 vCPUs (AMD EPYC).", "HSE06 DFPT permittivity and Born charges with their ground state (12 atoms, 30 k-points, further k-points of its own for the field's response): 56 s on 16 vCPUs (AMD EPYC).", "Together these used 18 vCPU-minutes."]}}